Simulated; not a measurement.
{"formula": "K2Hf(PO4)2", "space_group": "P-3", "property": "refractive index and optical absorption", "method": {"name": "r²SCAN by independent particles, moved to HSE06's gap, without excitons, local fields, phonons or spin–orbit coupling", "program": "dft", "known_error": "In our tests on 54 crystals with direct gaps over 1.2 eV, it missed the refractive index measured below the gap by 3% on average, while Abbe numbers were about a quarter too high, and absorption near the edge was often only half the measured."}, "notes": ["The onsets share the error of HSE06's gap. In our tests on 19 crystals other than halides to which it gave over 6 eV, HSE06 missed the measured gap, mostly an edge of absorption, by 0.65 eV on average, and was usually too narrow.", "The remaining notes are on the crystal's structure and ground state.", "The gap in r²SCAN is typically 20 to 30% too narrow, by our tests."], "values": {"refractive_index_at_long_wavelengths": 1.58, "electronic_permittivity": 2.51, "refractive_index_at_589_nm": 1.6, "birefringence_at_long_wavelengths": 0.002, "birefringence_at_589_nm": 0.002, "abbe_number": 60, "onset_of_direct_absorption_at_1_per_μm_eV": 7.14, "onset_above_band_gap_eV": 0.36, "onset_of_direct_absorption_at_10_per_μm_eV": 7.25, "direct_absorption_at_589_nm_per_μm": 0, "efficiency_of_an_ideal_solar_cell_0.5_μm_thick_by_direct_absorption_percent": 0.0}, "structure": {"cell": {"a": 5.154, "c": 9.026}, "sites": [["K", "2d", "1/3", "2/3", 0.3495], ["Hf", "1a", 0, 0, 0], ["P", "2d", "1/3", "2/3", 0.8069], ["O", "2d", "1/3", "2/3", 0.6396], ["O", "6g", 0.0867, 0.3599, 0.8661]], "relaxed_in": "r²SCAN", "starting_structure": "a calculated one, made by putting other elements into a structure from the Materials Project or the Crystallography Open Database and relaxing it with the learned potential PET-OMat"}, "ground_state": {"method": "r²SCAN", "program": "dft", "energy_above_hull_meV_per_atom": 0, "magnetic_order": "none"}, "notes_on_the_results": {"notes": ["Every transition is moved up by 1.03 eV, which makes the least direct gap 6.84 eV, as in HSE06. The band gap in HSE06 is 6.79 eV, and without phonons nothing is absorbed between the two.", "The transition across r²SCAN's least direct gap, at Γ, is weak: its Kane energy 2|p|²/m is 0.39 eV, as a mean over polarisations (0.58 across c and 0.00 along c). That is summed over the 4 transitions within about 0.03 eV of the lowest. The first transition at that point whose mean Kane energy is 1 eV or more lies 0.52 eV higher.", "Direct absorption that is under 1 per μm, but can still matter in a thick piece, begins at the least direct gap of 6.84 eV.", "Some polarisation reaches 1 per μm at 7.05 eV, and at 7.19 eV all of them do, a spread of 0.14 eV. By axis, it is first reached at 7.05 eV across c and 7.19 eV along c.", "Up to 14 eV, the mean ε₂, smoothed by 0.1 eV, has peaks of 2.6 at 7.7 eV, 1.9 at 9.4 eV and 2.8 at 11.5 eV."]}, "run_times": {"this_property": ["HSE06 single point (13 atoms, 32 k-points): 10 s on 16 vCPUs (Intel Xeon).", "r²SCAN single point with independent-particle optics (13 atoms, 75 k-points, 103 bands, k·p interpolation between the k-points): 35 s on 4 vCPUs (Intel Xeon).", "r²SCAN single point with independent-particle optics (13 atoms, 75 k-points, 1 k-point for the optics, 35 empty bands): 17 s on 4 vCPUs (Intel Xeon).", "Together these used 6.1 vCPU-minutes."]}}